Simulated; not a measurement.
{"formula": "KBe2B3O7", "space_group": "C2/c", "property": "large polarons", "method": {"name": "r²SCAN, by Fröhlich's model and Feynman's solution of it, from the band masses, the Born charges and the vibrations at Γ", "program": "dft", "known_error": "In our tests on six simple semiconductors and halides, the electrons' coupling lay within 20% of the value that follows from measurements in five (listed by Devreese, arXiv:cond-mat/0004497) and was half of it in CuCl (whose measured phonon we took from memory), and holes, edges of d or f bands and compounds of Pb, Bi or Po weren't tested."}, "notes": ["Masses are in electron masses, at the polar phonons' energy from each band edge, and α is the Fröhlich coupling. The model leaves out short-range forces, which can trap a carrier whatever its α.", "Here k is in the reciprocal vectors of the cell that is given.", "The remaining notes are on the crystal's structure and ground state.", "The gap in r²SCAN is typically 20 to 30% too narrow, by our tests."], "values": {"electron_frohlich_coupling": 2.19, "electron_polaron_binding_meV": 184, "electron_polaron_mass_m_e": 0.9, "hole_frohlich_coupling": 6.06, "hole_polaron_binding_meV": null, "hole_polaron_mass_m_e": null, "mean_longitudinal_polar_phonon_meV": 81}, "structure": {"cell": {"a": 10.395, "b": 8.984, "c": 6.531, "beta": 114.71}, "sites": [["K", "4e", 0, 0.1777, 0.25], ["Be", "8f", 0.1545, 0.2097, 0.843], ["B", "4e", 0, 0.5502, 0.25], ["B", "8f", 0.2485, 0.0193, 0.1836], ["O", "4e", 0, 0.7024, 0.25], ["O", "8f", 0.1142, 0.4661, 0.2643], ["O", "8f", 0.1502, 0.0705, 0.6969], ["O", "8f", 0.2211, 0.1658, 0.1174]], "relaxed_in": "r²SCAN", "starting_structure": "a measured one from the Crystallography Open Database"}, "ground_state": {"method": "r²SCAN", "program": "dft", "energy_above_hull_meV_per_atom": 8, "magnetic_order": "none"}, "notes_on_the_results": {"notes": ["ε∞ is 2.45 and ε₀ is 4.86, and 1/ε∞ − 1/ε₀, as a mean over directions, is 0.203. The longitudinal polar modes that screen most lie between 21 and 187 meV. One mean stands for them only roughly.", "Electrons, at Γ: the conductivity mass is 0.58, and α uses ⟨√m⟩² = 0.58. Summed over the polar modes, α is 2.19, and with a mean phonon of 82 meV the length √(ħ/2mω) is 9.0 Å. The polaron is bound by 184 meV, and its mass is 0.90.", "Holes, at a point near k = (0, 0.5, 0): the conductivity mass is 4.5, and α uses ⟨√m⟩² = 4.1. Summed over the polar modes, α is 6.06, and with a mean phonon of 78 meV the length √(ħ/2mω) is 3.4 Å. The polaron is bound by 533 meV, and its mass is 43. With the band's anisotropy, the coupling adds to the polaron's mass, to first order, as α = 7.35 would in a round band. By direction and band, the masses run from about 1.6 to 11 or more, so one mass stands for them only roughly. The polaron's binding and mass count as no value, since so strongly coupled a carrier may well trap itself and hop, which a large polaron's model doesn't describe. Many carriers would lie further from the edge than the band was followed, so the conductivity mass and the polaron's mass are rough.", "Each band within 0.12 eV of an edge is calculated out to 0.4 Å⁻¹ from it, and interpolated smoothly between the calculated directions. The conductivity mass is from the carriers' mean squared speed in those bands, by Boltzmann's weights. Their kT is set to two fifths of the phonons' energy, so that a parabolic band's current would be carried at that energy.", "For the coupling and the range of masses, a band is taken as a parabola in each direction, which understates α and the polaron's mass where it flattens further out. Where it doesn't reach the phonons' energy, the parabola is fitted where it comes nearest to that, and is rough. In the coupling, a split-off band counts by its Boltzmann factor at 300 K, or is left out if it's over 0.04 eV away and flat in some direction. A polaron's mass is the conductivity mass times the factor that Feynman's whole solution gives for the ellipsoid that best fits its band."]}, "run_times": {"this_property": ["r²SCAN DFPT Γ-point phonons, permittivity and Born charges with their ground state (26 atoms, 36 k-points, further k-points of its own for the field's response): 35 s on 16 vCPUs (AMD EPYC).", "r²SCAN single point with band energies, 2 runs (26 atoms, 36 k-points): 13 s (bands at 196 k-points) and 15 s (bands at 105 k-points) on 16 vCPUs (AMD EPYC).", "Together these used 17 vCPU-minutes."]}}